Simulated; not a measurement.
{"formula": "Na3UCl7", "space_group": "P1", "property": "magnetic ordering temperature, exchange couplings and magnons", "method": {"name": "r²SCAN+U (U = 1 eV on uranium) fit to collinear orders' energies, with a classical Monte Carlo", "program": "The DFT code and UppASD 6.0.2", "known_error": "Our tests had too few crystals with such spins to give its error."}, "notes": ["These values belong to the calculated collinear order, which may well not be the real one, and another order would have others.", "The couplings are from the energies of collinear orders, with the relaxed crystal held. 14 runs were made, in cells of up to 22 atoms. The k-meshes have 18 to 27 points.", "The Curie–Weiss temperature is much rougher than an ordering temperature, and can have the wrong sign where couplings compete.", "With the same couplings, quantum spins S would have mean-field and Curie–Weiss temperatures (S + 1)/S times as large as these classical ones.", "With a U the couplings and magnons may still be too strong. Classical spins order too low, which can hide that in the temperature.", "The remaining notes are on the crystal's structure and ground state.", "The ground state's moments on uranium are the spins alone, without the orbital moments that spin–orbit coupling brings. The real moments on uranium, and their order, may be quite different, or they may vanish.", "An order of f orbitals can distort a crystal far more here than it really does.", "In our tests on UO₂, CeO₂ and CeF₃, the gap in r²SCAN+U was about 1 to 3 eV too narrow (against the measured gaps in Chen and Kaltsoyannis, J. Phys. Chem. C 126, 11426, 2022; Lukens et al., Chemical Science, 2023; and Itoh et al., Journal of Luminescence, 2009).", "With spin–orbit coupling a gap in r²SCAN+U is usually too narrow, so it needn't be nearer the real one than the gap without.", "r²SCAN+U can choose the wrong magnetic order, or give one to a crystal that really has none."], "caution": "Some of these results are doubtful; see the notes after them.", "structure": {"cell": {"a": 6.841, "b": 6.894, "c": 7.174, "alpha": 106.12, "beta": 108.53, "gamma": 99.52}, "sites": [["Na", "1a", 0, 0, 0], ["Na", "1a", 0.1984, 0.667, 0.3843], ["Na", "1a", 0.6846, 0.1859, 0.3736], ["U", "1a", 0.5031, 0.511, 0.9252], ["Cl", "1a", 0.1019, 0.4497, 0.6446], ["Cl", "1a", 0.3407, 0.8206, 0.1074], ["Cl", "1a", 0.3491, 0.3404, 0.1574], ["Cl", "1a", 0.4354, 0.1488, 0.6238], ["Cl", "1a", 0.6393, 0.6955, 0.6953], ["Cl", "1a", 0.8229, 0.3342, 0.0924], ["Cl", "1a", 0.8485, 0.8364, 0.2499]], "relaxed_in": "r²SCAN+U (U = 1 eV on uranium)", "starting_structure": "a calculated one from the Alexandria database"}, "values": {"curie_temperature_K": null}, "ground_state": {"method": "r²SCAN+U", "program": "dft", "energy_above_hull_meV_per_atom": 33, "magnetic_order": "ferromagnetic", "kind_of_order_is_decided_in_this_method": false}, "notes_on_the_results": {"notes": ["Because of the f moments of U, none of the figures below is given as a value.", "They are fitted to E = −Σ J e·e over pairs of unit vectors, so a positive J favours parallel spins. There are 7 couplings, out to 8.9 Å, which take in those of longer bonds. They have as many terms as there are energies, so nothing tests the fit. The spins are U 2.0 μB, by the orders' net moments. Spin–orbit coupling is left out, and the functional describes the f moments of U badly, so what follows may be far from the truth. One of the orders lies 0.06 meV per spin below the calculated order.", "The chief couplings in meV, each with the first atom's number of such neighbours: U–U −0.02 (2 at 6.84 Å), −0.01 (2 at 6.89 Å), 0.00 (2 at 7.17 Å), +0.01 (2 at 8.19 Å), +0.02 (2 at 8.46 Å), 0.00 (2 at 8.46 Å), 0.00 (2 at 8.87 Å).", "All of one atom's couplings add up to: U −0.01 meV.", "Cooled in UppASD, the model ends in another collinear order, 0.07 meV per spin below this order. In that state the U–U pairs at 6.84 Å that are parallel in this order have a mean cosine of −1.00, and the U–U pairs at 6.89 Å that are parallel in this order have a mean cosine of −1.00.", "In a classical Monte Carlo (UppASD) the cooled state orders at 0.35 K, against 0.45 K in mean field. That state isn't the collinear order that was calculated. The Curie–Weiss temperature is −0.05 K for these classical spins.", "The remaining notes are on the crystal's structure and ground state.", "The crystal's relaxation began in space group Cm with 11 atoms in the primitive cell, and didn't keep that symmetry.", "The magnetic order is undecided, since the lowest states are too close to rank with confidence."]}, "run_times": {"this_property": ["r²SCAN+U single point, 14 runs (22 atoms, spin-polarised): from 40 s (18 k-points) to 85 s (3×3×3 k-mesh) on 16 vCPUs (Intel Xeon), summing to 15 min.", "UppASD, classical Heisenberg Monte Carlo temperature scan with the model's ground state (1 spin and 7 couplings per cell, supercells of some thousands of spins): 25 s on 16 vCPUs (Intel Xeon).", "Together these used 4.0 vCPU-hours."]}}